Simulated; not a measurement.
{"formula": "Tl2Zr(AsO4)2", "space_group": "P-3", "property": "relaxed structure and formation energy", "method": {"name": "r²SCAN", "program": "our DFT code", "known_error": "On oxides and halides in our tests, it missed measured formation enthalpies by 0.07 eV per atom and volumes by 1% on average. Its competing phases and elements may have used any of our builds. Put on one zero, their energies agreed within 0.13 meV per atom in nine of ten, but about one magnetic run in fifty ended in another state."}, "notes": ["A learned potential took the relaxation's first steps, and DFT finished it. No distortion of lower symmetry was looked for, except any that an order of spins or orbitals brings, so the crystal may be unstable against one.", "The values with spin–orbit coupling rest on a further run, with no atom moved. All the others leave it out. In our tests on six compounds, our DFT code and VASP differed by 0.01 eV per atom on average in the coupling's effect on the formation energy.", "The hull is built from a list of measured and predicted phases of these elements, in the same method. Most of those were relaxed by a learned potential and then loosely by DFT, which in a few left the potential's cell as it was.", "In our tests the cohesive energies of 22 transition metals missed by 0.4 eV per atom on average, and a compound carries its elements' errors in proportion.", "Without spin–orbit coupling, which lowers free atoms of Tl, Pb, Bi and Po, the cohesive energy is too high.", "A label such as O1 counts that element's sites, in the structure's order.", "Our list of phases has no other structure of this formula, so none was compared.", "The gap in r²SCAN is typically 20 to 30% too narrow, by our tests.", "With spin–orbit coupling a gap in r²SCAN is usually too narrow, so it needn't be nearer the real one than the gap without."], "values": {"formation_energy_eV_per_atom": -1.842, "energy_above_hull_meV_per_atom": 18, "cohesive_energy_eV_per_atom": 4.79, "band_gap_eV": 4.13, "gap_is_direct": false, "least_direct_gap_eV": 4.17, "density_g_per_cm3": 5.51, "volume_Å3_per_atom": 18.03, "magnetic_order": "none", "formation_energy_with_spin_orbit_eV_per_atom": -1.812, "band_gap_with_spin_orbit_eV": 3.98, "least_direct_gap_with_spin_orbit_eV": 4.02, "dimensions_of_bonding": 3, "is_polar": false, "nearest_neighbours_Å": {"As–O": 1.67, "Zr–O": 2.09, "Tl–O": 2.7}, "neighbours": {"Tl": "7 O (1 at 2.70, 3 at 3.02 and 3 at 3.07 Å)", "Zr": "6 O at 2.09 Å [ZrO₆ octahedron]", "As": "4 O (1 at 1.67 and 3 at 1.69 Å) [AsO₄ tetrahedron]", "O1": "1 As at 1.67 Å and 4 Tl (1 at 2.70 and 3 at 3.07 Å)", "O2": "1 As at 1.69 Å, 1 Zr at 2.09 Å (As–O–Zr 139°) and 1 Tl at 3.02 Å"}, "lowest_mixture_of_other_formulas": [{"formula": "TlZr2(AsO4)3", "space_group": "R-3c", "share_of_atoms": 0.692, "formation_energy_eV_per_atom": -2.158, "structure_is_by_analogy": true}, {"formula": "Tl3AsO4", "space_group": "P6_3", "share_of_atoms": 0.308, "formation_energy_eV_per_atom": -1.187, "structure_is_from": "the Materials Project"}], "energy_above_that_mixture_meV_per_atom": 18}, "structure": {"cell": {"a": 5.315, "c": 9.58}, "sites": [["Tl", "2d", "1/3", "2/3", 0.3582], ["Zr", "1a", 0, 0, 0], ["As", "2d", "1/3", "2/3", 0.8143], ["O", "2d", "1/3", "2/3", 0.64], ["O", "6g", 0.0604, 0.3449, 0.8728]], "relaxed_in": "r²SCAN", "before_relaxation": {"source": "a calculated one, made by putting other elements into a structure from the Materials Project or the Crystallography Open Database and relaxing it with the learned potential PET-OMat", "space_group": "P-3", "cell": {"a": 5.449, "c": 9.599}, "sites": [["Tl", "2d", "1/3", "2/3", 0.356], ["Zr", "1a", 0, 0, 0], ["As", "2d", "1/3", "2/3", 0.8139], ["O", "2d", "1/3", "2/3", 0.6367], ["O", "6g", 0.0689, 0.342, 0.8728]]}}, "notes_on_the_results": {"notes": ["Through its 7 O, Tl shares edges with 3 Tl and 3 As, and corners with 6 Tl, 3 Zr and 1 As. Through its 6 O, Zr shares corners with 6 Tl and 6 As. Through its 4 O, As shares edges with 3 Tl, and corners with 1 Tl and 3 Zr.", "The formation energy is relative to hcp Tl, ω-Zr (lower in r²SCAN than its usual form), black As (not its usual form) and O₂ molecules.", "No moments survive from a start with parallel spins.", "The band gap is indirect, from a point near k = (0.33, 0.31, 0.22) to M. The least direct gap lies at M. Here k is in the reciprocal axes of the conventional cell."]}, "run_times": {"relaxation_and_ground_state": ["The learned potential PET-MAD, first guess at the structure, which DFT may not use (13 atoms): 12 s on 4 vCPUs (AMD EPYC).", "Our DFT code, r²SCAN single point, 2 runs (13 atoms): 6 s (48 k-points, spin-polarised) and 6 s (32 k-points) on 4 vCPUs (AMD EPYC).", "Our DFT code, r²SCAN relaxation (13 atoms, 48 k-points, 8 steps): 10 s on 4 vCPUs (AMD EPYC).", "Our DFT code, r²SCAN relaxation (13 atoms, 196 k-points, 2 steps): 11 s on 16 vCPUs (AMD EPYC).", "Our DFT code, r²SCAN single point with band energies, 2 runs (13 atoms, 48 k-points): 6 s (bands at 28 k-points) and 12 s (bands at 54 k-points) on 4 vCPUs (AMD EPYC).", "Our DFT code, r²SCAN+SOC single point with band energies, 2 runs (13 atoms, 32 k-points): 9 s (bands at 11 k-points) and 9 s (with a search for the band edges over many further k-points) on 16 vCPUs (AMD EPYC).", "Together these used 11 vCPU-minutes."]}}